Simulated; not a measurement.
{"property": "capture of carriers at a defect's level", "host": "α-quartz SiO₂", "formula": "SiO2", "space_group": "P3_221", "defect": "B on a site of Si next to Sn on a site of Si", "symbol": "B_Si–Sn_Si", "level": "(0/-1)", "series": ["Capture at the levels of B_Si–Sn_Si in α-quartz SiO₂", "Capture at the (0/-1) level of B_Si in α-quartz SiO₂, alone and with a neighbouring defect", "Capture at the (0/-1) level of Sn_Si in α-quartz SiO₂, alone and with a neighbouring defect"], "method": "Every value is calculated by DFT, and not measured, in our plane-wave PAW DFT code. Each is under its method's name: the screened hybrid HSE06; DD-r²SCAN, which is r²SCAN with a share of 1/ε∞ = 0.417 of unscreened exact exchange; the middle-range hybrid HISS; or plain r²SCAN, whose gap is too narrow. The cell has 144 sites, on r²SCAN's lattice, with one mean-value k-point and smooth cutoffs centred on 510 eV (HSE06 and HISS) and 540 eV (DD-r²SCAN and r²SCAN). Each charge's start came from a search of many sites, shapes and spins in r²SCAN and HSE06, on an earlier build. HSE06 relaxed those starts. To find two states that a downhill path joins, one charge's structure is then given the other charge and relaxed. Each method relaxed both states at those spins, and followed each along the line through the minima, with closed shells kept unpolarised. Lower electronic states were searched for at both minima's structures, and not at the other points. The points take a looser SCF tolerance than the default, which moved a test's energy by under 0.2 meV. Where the carrier leaves its orbital on the defect, the difference of the two curves is extended as a straight line. Levels have Kumagai and Oba's correction (Phys. Rev. B 89, 195205), and count from that method's own band edges. The ions beyond the cell are added, as a second vibration that a point charge displaces, to the relaxation energies, Huang–Rhys factors, light, barriers and cross-sections. Cross-sections follow Alkauskas, Yan and Van de Walle (Phys. Rev. B 90, 075202), on each method's anharmonic curves. All take HSE06's electron–phonon coupling with the bands within 26 meV of the edge, uncorrected for the cell's charge, and a point charge's Sommerfeld factor at HSE06's harmonic mean mass. That analysis is by our own code. There is no spin–orbit coupling, dispersion term, vibrational entropy or narrowing of the gap by vibrations.", "lab_check": {"result": "This kind missed most of the marks that were set before it was compared with measurements. Only its levels passed. The figures are HSE06's, mostly for Si, Ge and GaN, and no gate oxide or silicon nitride was checked.", "levels": "Passed in HSE06 and DD-r²SCAN, and missed in the other two. 55 of 57 were found, and missed by 0.13 eV on average (10% of the gap), and by up to 0.67. DD-r²SCAN's missed by 0.13, HISS's by 0.18 and r²SCAN's by 0.28. Differences within a host missed by 0.14 eV, which is 90% of their mean size, though those over 0.2 eV had the right sign in 93% of pairs. The only three in oxides (Ga₂O₃ and ZnO) were all about 0.4 eV too shallow (34 to 71% of their depth). HSE06's gaps of GaN and AlN are 8% too narrow, and the other hybrids' 5 to 16% too wide. Oxides' gaps may be further off.", "relaxation_energies": "Missed. 20 were too large by 0.17 eV on average (53% of the measured mean), as an offset and not a factor, and the other hybrids' were larger still. In GaN about 0.07 eV of that comes from how the measured ones are defined. Changes within a host were good to 28%, and those over 0.1 eV had the right sign in 96% of pairs. Ten phonon energies were 37% too low, largely as they leave out the ions beyond the cell.", "light": "Missed. All 16 energies were too low, by 0.45 eV on average (17%; DD-r²SCAN's missed by 12% and HISS's by 11%) and by up to 1.3 in ZnO, though changes over 0.2 eV within a host all had the right sign. Ten widths in GaN were within 11% on average, but their order was unreliable.", "cross_sections": "Missed badly. 30 of 44 got a value. The 16 that release under three times their relaxation energy were off by a median factor of 10, and by up to 10⁵. The other 14 were off by a median factor of about 6,000, and by up to 10¹⁰ or more, nearly all too low, as were all 7 at attractive centres.", "barriers": "Missed. The cross-sections' own had a value for only 11, which missed by 0.02 eV on average, or as much as their size. Of the 16 classical barriers on the curves, 8 were under 0.1 eV, and the rest were 0.12 to 2.3 eV. So a high barrier or a small cross-section here doesn't show that the real capture is slow."}, "known_error": "A random sample, of 69 levels of 25 defects, was repeated in HSE06 in a cell about twice as large, at one k-point. In gaps over 2 eV the levels moved by 0.3% of the gap on average, the relaxation energies by 1.5% of their mean and the barriers by 5% of theirs. In narrower gaps those were 1.3%, 7% and 27%, the last mostly in a few cases. Cross-sections typically moved under twofold, but at worst by over 10⁵ (in Ge). By the later, fuller set of those repeats, about one in nine distances between the minima, and one in seven Huang–Rhys factors, moved by 10% or more. Searching 26 crossings in all coordinates changed their barriers by about 20% of their mean, and lowered 5 by over 0.1 eV. In a small cell, VASP's HSE06 repeated 172 sums of the two relaxation energies to 0.3% of their mean in the wider gaps, and to 0.5% in the narrower. In one more it ended in another electronic state, and was 55% higher. A barrier that rests on an extended curve is rough. Searching 61 defects again, with three times the random moves, found a lower state at 7 of their 183 stable charges (4%).", "definitions": "Q is the mass-weighted distance along the straight line from the higher charge's minimum (x = 0) to the lower's (x = 1). A charge's relaxation energy is its energy at the other's structure above its own minimum. Its phonon energy is from the cell's curvature along Q about that minimum, and its Huang–Rhys factor counts the phonons in its relaxation. A barrier on the curves is the least classical energy at which the two states meet, with the carrier at its band's edge. Tunnelling or a crossing off the line can make a real activation energy far lower, and a repulsive centre's field adds to it. Marcus's is (released − λ)²/4λ, for the mean relaxation energy λ, where the two are within twofold. A capture is inverted if it releases more than the final charge's relaxation energy. Light's energies are vertical ones, between the level and that band's edge. They're given where they lie in the gap and both charges keep the carrier on the defect, and don't show that it glows. A width is at half height, for a Gaussian. It takes one vibration along the line for all those in the cell, and so is narrower than they would give wherever soft and stiff ones both take part. A cross-section is for direct capture by many phonons alone, into one final structure, and is the coefficient over √(3kT/m), with the density-of-states mass. It leaves out capture through excited or hydrogen-like states, other vibrations, Auger capture and light, so a real one can be far larger. The carrier is taken to be in its band, though many oxides trap holes by themselves. A host's atom between the sites, with an empty site beside it, has sometimes just swung aside by about 1 Å, with its bonds whole. A small v is a vacancy.", "notes_with_values_in_HSE06_unless_they_name_another_method": ["Some of these results are doubtful; see the notes after them."], "band_gap_eV": {"HSE06": 7.82, "DD-r²SCAN": 10.58, "HISS": 8.97, "r²SCAN": 6.61}, "level_above_valence_band_eV": {"HSE06": 1.96, "DD-r²SCAN": 3.62, "HISS": 2.46, "r²SCAN": 1.24}, "distance_between_the_minima_u½Å": {"HSE06": 3.16, "DD-r²SCAN": 3.01, "HISS": 2.87, "r²SCAN": 2.62}, "longest_move_of_an_atom_Å": {"HSE06": 0.42, "DD-r²SCAN": 0.21, "HISS": 0.2, "r²SCAN": 0.31}, "part_of_each_relaxation_energy_from_ions_beyond_the_cell_eV": 0.33, "states": [{"charge": 0, "net_spin_μB": 1, "structure_in_HSE06": "One B lies on a 4-fold site of Si, with 4 O at 1.40 to 1.50 Å. One Sn lies on a 4-fold site of Si, with 4 O at 1.90 to 1.97 Å. Those two atoms are 3.06 Å apart.", "relaxation_is_a_rough_one_from_an_extended_curve_in": "r²SCAN", "relaxation_energy_eV": {"HSE06": 1.05, "DD-r²SCAN": 1.38, "HISS": 1.27, "r²SCAN": 0.78}, "phonon_energy_meV": {"HSE06": 28, "DD-r²SCAN": 29, "HISS": 30, "r²SCAN": 26}, "Huang_Rhys_factor": {"HSE06": 28.0, "DD-r²SCAN": 39.0, "HISS": 34.0, "r²SCAN": 20.0}}, {"charge": -1, "net_spin_μB": 0, "structure_in_HSE06": "One B lies on a 4-fold site of Si, with 4 O at 1.46 to 1.48 Å. One Sn lies 0.30 Å from a 4-fold site of Si, with 4 O at 1.88 to 1.93 Å. Those two atoms are 2.97 Å apart.", "relaxation_energy_eV": {"HSE06": 1.6, "DD-r²SCAN": 1.72, "HISS": 1.57, "r²SCAN": 1.22}, "phonon_energy_meV": {"HSE06": 34, "DD-r²SCAN": 41, "HISS": 39, "r²SCAN": 34}, "Huang_Rhys_factor": {"HSE06": 40.0, "DD-r²SCAN": 36.0, "HISS": 34.0, "r²SCAN": 29.0}}], "electron_capture": {"reaction": "B_Si–Sn_Si(0) + e⁻ → B_Si–Sn_Si(-1)", "centre": "neutral", "energy_released_eV": {"HSE06": 5.86, "DD-r²SCAN": 6.96, "HISS": 6.51, "r²SCAN": 5.36}, "barrier_rests_on_an_extended_curve_in": "HSE06 and r²SCAN", "barrier_on_the_curves_eV": {"HSE06": "over 2.5", "DD-r²SCAN": "over 2.5", "HISS": "over 2.5", "r²SCAN": "over 2.5"}, "Marcus's_barrier_eV": {"HSE06": "over 2.5", "DD-r²SCAN": "over 2.5", "HISS": "over 2.5", "r²SCAN": "over 2.5"}, "emitted_light_eV": {"HSE06": 4.26, "DD-r²SCAN": 5.24, "HISS": 4.94, "r²SCAN": 4.14}, "its_width_at_0_K_eV": {"HSE06": 0.69, "DD-r²SCAN": 0.7, "HISS": 0.68, "r²SCAN": 0.65}, "absorbed_light_that_frees_the_carrier_eV": {"HSE06": 6.91, "DD-r²SCAN": 8.34, "HISS": 7.78}, "doubts_on_the_cross_section": "In HSE06 the capture releases over three times its relaxation energy, where one vibration gives far too little, and other routes usually take over.", "direct_multiphonon_cross_section_at_300_K_cm²": {"HSE06": "under 1e-24", "DD-r²SCAN": "under 1e-24", "HISS": "under 1e-24", "r²SCAN": "under 1e-24"}, "in_HSE06": {"coupling_eV_per_u½Å": 0.037, "coupling_taken_at": "B_Si–Sn_Si(-1)", "Sommerfeld_factor_at_300_K": 1.0}}, "hole_capture": {"reaction": "B_Si–Sn_Si(-1) + h⁺ → B_Si–Sn_Si(0)", "centre": "attractive", "energy_released_eV": {"HSE06": 1.96, "DD-r²SCAN": 3.62, "HISS": 2.46, "r²SCAN": 1.24}, "barrier_rests_on_an_extended_curve_in": "DD-r²SCAN, HISS and r²SCAN", "barrier_on_the_curves_eV": {"r²SCAN": 0.09}, "Marcus's_barrier_eV": {"HSE06": 0.08, "DD-r²SCAN": 0.69, "HISS": 0.19, "r²SCAN": 0.02}, "emitted_light_eV": {"HSE06": 0.91, "DD-r²SCAN": 2.24, "HISS": 1.19}, "its_width_at_0_K_eV": {"HSE06": 0.53, "DD-r²SCAN": 0.62, "HISS": 0.59}, "absorbed_light_that_frees_the_carrier_eV": {"HSE06": 3.57, "DD-r²SCAN": 5.34, "HISS": 4.03, "r²SCAN": 2.46}, "doubts_on_the_cross_section": "A value over 1.0e-14 cm² passes what s-wave scattering allows at 300 K, so it only shows that the capture is very fast.", "direct_multiphonon_cross_section_at_300_K_cm²": {"HSE06": 1.3e-14, "DD-r²SCAN": 1.3e-20, "HISS": 2.1e-15, "r²SCAN": 4.1e-13}, "its_range_among_the_hybrids_in_decades": 6.0, "in_HSE06": {"coupling_eV_per_u½Å": 0.03, "coupling_taken_at": "B_Si–Sn_Si(0)", "Sommerfeld_factor_at_300_K": 63.0, "coefficient_at_300_K_cm³_per_s": 7.1e-08, "cross_section_cm²": {"150 K": 1.9e-14, "450 K": 1.2e-14}, "its_activation_energy_near_300_K_eV": -0.01}}, "agreement_between_methods": {"the_level_lies": {"in the gap's lower half": "HSE06, DD-r²SCAN, HISS and r²SCAN"}, "the_lower_barrier_on_the_curves_is": {"the hole's": "HSE06, DD-r²SCAN, HISS and r²SCAN"}, "the_electron's_capture_is": {"inverted": "HSE06, DD-r²SCAN, HISS and r²SCAN"}, "the_hole's_capture_is": {"inverted": "HSE06, DD-r²SCAN, HISS and r²SCAN"}, "range_of_λ_among_the_hybrids_as_percent_of_its_mean": 16}, "atoms_in_HSE06": {"orbital_that_takes_the_carrier": "By Löwdin's projections at x = 0.5 and one k-point, which can make like atoms differ, it has 51% on O4 (mostly p), 32% on O3 (mostly p) and 7% on O1 (mostly p), and 0% on the half of the atoms that is furthest from the defect.", "bonds_and_near_distances_that_change_most_Å_from_0_to_-1": ["O3–O4 2.10 → 2.33", "O4–Sn1 1.972 → 1.877", "O2–B1 1.417 → 1.479", "O1–B1 1.399 → 1.460", "O3–Si1 1.650 → 1.591", "O4–B1 1.499 → 1.467", "O3–B1 1.497 → 1.466"], "columns": "atom | place at x = 0, in Å from the defect's middle | move to x = 1, in Å | moments at x = 0 and 1, in μB | Bader charges likewise", "nearest_atoms": ["B1 | -0.47 1.09 0.97 | -0.07 0.09 -0.14 | 0.01 0.00 | 2.46 2.45", "Sn1 | 0.47 -1.09 -0.97 | -0.06 0.06 0.07 | 0.02 0.00 | 2.60 2.59", "O1 | -1.30 0.88 2.07 | 0.02 -0.10 -0.06 | 0.01 0.00 | -1.65 -1.65", "O2 | 0.92 1.09 1.27 | -0.02 0.09 -0.07 | 0.00 0.00 | -1.66 -1.65", "O3 | -0.79 2.23 0.05 | -0.16 0.27 0.28 | 0.41 0.00 | -1.30 -1.64", "O4 | -0.83 0.14 -0.14 | 0.02 0.10 -0.12 | 0.50 0.00 | -1.03 -1.38", "O5 | 1.58 -0.53 -2.40 | -0.01 -0.04 0.03 | 0.00 0.00 | -1.47 -1.50", "O6 | 1.63 -1.80 0.37 | 0.02 0.00 -0.01 | 0.01 0.00 | -1.48 -1.50", "O7 | -0.65 -2.46 -1.68 | 0.04 -0.03 0.02 | 0.00 0.00 | -1.49 -1.51", "Si1 | -1.80 2.96 -1.03 | 0.01 0.05 0.11 | 0.02 0.00 | 3.34 3.34", "O8 | -2.65 4.08 -0.27 | -0.10 0.15 -0.16 | 0.01 0.00 | -1.67 -1.68"]}, "curves_in_HSE06": {"columns": "x | Q in u½Å | the cell's energy in eV above its own minimum, of B_Si–Sn_Si(0) | of B_Si–Sn_Si(-1). Brackets mark a point that the curve leaves out, as one charge's electrons are changing their state there or before it, and a dash one that wasn't obtained.", "points": ["-1.59 | -5.03 | 2.579 | (7.405)", "-1.16 | -3.67 | 1.393 | 5.406", "-0.77 | -2.42 | 0.605 | 3.748", "-0.40 | -1.25 | 0.158 | 2.408", "0.00 | 0.00 | 0.000 | 1.270", "0.25 | 0.79 | 0.057 | 0.726", "0.50 | 1.58 | 0.213 | 0.329", "0.75 | 2.37 | 0.441 | 0.084", "1.00 | 3.16 | 0.717 | 0.000", "1.32 | 4.18 | 1.182 | 0.148", "1.65 | 5.21 | (1.849) | 0.610", "1.98 | 6.24 | (2.778) | 1.407", "2.31 | 7.31 | – | 2.601"]}, "host_crystal": {"primitive_cell_Å": ["4.9192 0.0000 0.0000", "-2.4596 4.2602 0.0000", "0.0000 0.0000 5.4160"], "supercell_matrix": [[-2, 1, 0], [-2, -3, 0], [2, 1, 2]], "nearest_image_Å": 13, "means_over_directions_in_r²SCAN": {"optical_permittivity": 2.4, "static_permittivity": 4.5, "mean_longitudinal_optical_phonon_meV": 124}, "masses_of_one_band_and_valley_in_HSE06": {"electron": {"density_of_states": 0.49, "harmonic_mean": 0.49}, "hole": {"density_of_states": 4.2, "harmonic_mean": 3.0}}}, "notes_on_the_results": {"notes_with_values_in_HSE06_unless_they_name_another_method": ["A level that involves a strongly relaxed state can depend on the cell. "]}, "run_times": ["HSE06 relaxation and search for lower electronic states in our DFT code, 3 runs (144 atoms): 19 to 24 s each on one H100.", "HSE06 in our DFT code: both charges' relaxations, the points of both curves, and the searches for lower electronic states (144 atoms): 135 s on one H100.", "HSE06 relaxation of the perfect supercell, and band edges in the primitive cell, in our DFT code (144 atoms): 15 s on one H200.", "HSE06 electron–phonon couplings with the band edges in our DFT code (144 atoms): 105 s on one H100.", "DD-r²SCAN in our DFT code: both charges' relaxations, the points of both curves, and the searches for lower electronic states (144 atoms): 211 s on one H100.", "DD-r²SCAN relaxation of the perfect supercell, and band edges in the primitive cell, in our DFT code (144 atoms): 14 s on one H200.", "HISS in our DFT code: both charges' relaxations, the points of both curves, and the searches for lower electronic states (144 atoms): 196 s on one H100.", "HISS relaxation of the perfect supercell, and band edges in the primitive cell, in our DFT code (144 atoms): 24 s on one H200.", "r²SCAN in our DFT code: both charges' relaxations, the points of both curves, and the searches for lower electronic states (144 atoms): 492 s on 32 vCPUs (Intel Xeon 6975P-C).", "r²SCAN relaxation of the perfect supercell, and band edges in the primitive cell, in our DFT code (144 atoms): 10 s on 32 vCPUs (AMD EPYC)."]}